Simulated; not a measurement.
{"formula": "TlAlO2", "space_group": "R32", "property": "band gap", "method": {"name": "HSE06, without phonons or spin–orbit coupling, but for the values that name the coupling", "program": "dft", "known_error": "In our tests on 56 compounds of Tl, Pb or Bi, HSE06 without spin–orbit coupling missed the measured gap by 0.5 eV on average, and was usually too wide."}, "notes": ["HSE06's band edges were sought on its k-mesh, at points where the ground state's bands lie at or near their edges, and where its own levels pointed to a narrower gap. So a place that symmetry doesn't fix is usually taken from those bands, and is only rough.", "The change that spin–orbit coupling makes to the gap is from HSE06 made self-consistent with it.", "In our tests on 16 gaps under 4 eV, HSE06 with the coupling was 0.2 eV narrower than measured on average, and it can be 1 eV narrower in an ionic crystal.", "Coordinates of k are in the reciprocal axes of the conventional cell."], "values": {"band_gap_eV": 3.4, "gap_type": "indirect", "valence_top_at": "zone-boundary point k = (0, 0, 1.5)", "conduction_bottom_at": "near k = (0.32, 0.32, 0)", "least_direct_gap_eV": 3.76, "least_direct_gap_at": "near k = (0.14, 0, 1.48)", "band_gap_with_spin_orbit_eV": 3.17, "least_direct_gap_with_spin_orbit_eV": 3.5}, "structure": {"cell": {"a": 5.416, "c": 14.033}, "sites": [["Tl", "6c", 0, 0, 0.3765], ["Al", "6c", 0, 0, 0.1252], ["O", "3a", 0, 0, 0], ["O", "9e", 0.6084, 0, 0.5]], "relaxed_in": "r²SCAN", "starting_structure": "a calculated one from the Alexandria database"}, "ground_state": {"method": "r²SCAN", "program": "dft", "energy_above_hull_meV_per_atom": 0, "band_gap_eV": 2.98, "band_gap_with_spin_orbit_eV": 2.73, "magnetic_order": "none"}, "run_times": {"this_property": ["HSE06 single point with band energies, 2 runs (8 atoms): 13 s (3×3×3 k-mesh, bands at 3 k-points) and 16 s (108 k-points, bands at 5 k-points) on 16 vCPUs (Intel Xeon).", "HSE06+SOC single point with band energies (8 atoms, 3×3×3 k-mesh, bands at 3 k-points): 84 s on 16 vCPUs (Intel Xeon).", "Together these used 30 vCPU-minutes."]}}